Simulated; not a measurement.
{"formula": "Rb4SnGeTe6", "space_group": "P1", "property": "orbital make-up of the electronic states", "method": {"name": "r²SCAN+rVV10, with Löwdin's projections of the states", "program": "our DFT code", "known_error": "In our tests on 61 crystals, our DFT code and VASP agreed within 0.05 eV on a centre and 1 point on a share nine times in ten, but another choice of orbitals often changes a share by 10 to 60% of itself, and typically moves a centre by 0.1 eV, or by 0.3 for an early metal's d and 0.7 for a metal's p."}, "notes": ["Our DFT code projects the states on free atoms' orbitals, made orthogonal by Löwdin's method, and our own script averages over energy, so counts and shares are approximate.", "A shell's centre is the mean energy of the middle 80% of its filled states, over all its element's atoms, and its marks are the means around their 10% and 90% points. Its count includes its share of the bonds, so a formally empty shell has one too.", "Energies are from the valence-band top, and states are counted down to −17 eV. A shell may have gaps between its marks, so its centre is a mean and needn't be a level. Weight in a distant band can pull a mark far out, and the centre too.", "The shares of the highest filled and the lowest empty state are means over any states that are degenerate with them. Those within 0.3 eV can differ, since a flatter band nearby can outweigh that state.", "The rest of the states lies in shells that aren't named, such as most elements' outer s, or in no orbital, as between the atoms. Most metals' empty p shells aren't projected on, so their neighbours' counts and shares take in part of that weight.", "These states are calculated without spin–orbit coupling, which would split Rb 4p, Sn 5p and Te 5p.", "The remaining notes are on the crystal's structure and ground state.", "The gap in r²SCAN+rVV10 is typically 20 to 30% too narrow, by our tests.", "With spin–orbit coupling a gap in r²SCAN+rVV10 is usually too narrow, so it needn't be nearer the real one than the gap without."], "values": {"filled_shells": {"Rb 4p": {"electrons_per_atom": 6.0, "centre_eV": -10.75, "lower_mark_eV": -11.0, "upper_mark_eV": -10.4}, "Sn 5s": {"electrons_per_atom": 1.3, "centre_eV": -7.58, "lower_mark_eV": -11.5, "upper_mark_eV": -5.9}, "Sn 5p": {"electrons_per_atom": 2.3, "centre_eV": null, "lower_mark_eV": null, "upper_mark_eV": -1.8}, "Ge 4s": {"electrons_per_atom": 1.4, "centre_eV": -8.92, "lower_mark_eV": -12.0, "upper_mark_eV": -6.5}, "Ge 4p": {"electrons_per_atom": 2.5, "centre_eV": null, "lower_mark_eV": null, "upper_mark_eV": -2.0}, "Te 5s": {"electrons_per_atom": 1.8, "centre_eV": -9.97, "lower_mark_eV": -11.5, "upper_mark_eV": -6.4}, "Te 5p": {"electrons_per_atom": 4.7, "centre_eV": -1.25, "lower_mark_eV": -3.8, "upper_mark_eV": -0.2}}, "shares_within_0.3_eV_of_the_valence_band_top_percent": {"Te 5p": 97, "the rest": 3}, "shares_within_0.3_eV_of_the_conduction_band_bottom_percent": {"Te 5p": 58, "Ge 4s": 14, "Sn 5s": 11, "Ge 4p": 4, "Sn 5p": 4, "Te 5s": 1, "the rest": 9}, "shares_of_the_highest_filled_state_percent": {"Te 5p": 96, "Sn 5p": 1, "the rest": 2}, "shares_of_the_lowest_empty_state_percent": {"Te 5p": 54, "Ge 4s": 13, "Sn 5s": 11, "Ge 4p": 5, "Sn 5p": 4, "Te 5s": 1, "the rest": 11}}, "structure": {"cell": {"a": 7.458, "b": 8.045, "c": 9.568, "alpha": 73.71, "beta": 73.72, "gamma": 67.34}, "sites": [["Rb", "1a", 0, 0, 0], ["Rb", "1a", 0.2456, 0.3297, 0.2133], ["Rb", "1a", 0.5158, 0.279, 0.573], ["Rb", "1a", 0.7738, 0.598, 0.7851], ["Sn", "1a", 0.5242, 0.7435, 0.2068], ["Ge", "1a", 0.2367, 0.8617, 0.5807], ["Te", "1a", 0.0349, 0.1913, 0.6048], ["Te", "1a", 0.1424, 0.7588, 0.3722], ["Te", "1a", 0.252, 0.6107, 0.8131], ["Te", "1a", 0.5141, 0.0095, 0.9606], ["Te", "1a", 0.5991, 0.8526, 0.437], ["Te", "1a", 0.7361, 0.3929, 0.1811]], "relaxed_in": "r²SCAN+rVV10", "starting_structure": "a calculated one from the Open Quantum Materials Database"}, "ground_state": {"method": "r²SCAN+rVV10", "program": "our DFT code", "energy_above_hull_meV_per_atom": 21, "magnetic_order": "none"}, "notes_on_the_results": {"notes": ["Part of Sn 5p lies far down, among the s bands, which pull its lower mark down to −10.3 eV, and can pull its centre too, which comes out at −3.91 eV, so neither is given as a value.", "Part of Ge 4p lies far down, among the s bands, which pull its lower mark down to −10.3 eV, and can pull its centre too, which comes out at −4.17 eV, so neither is given as a value.", "The highest energy at which Rb 4p holds most of the states is −10.62 eV, and the next band begins 0.10 eV above that."]}, "run_times": {"this_property": ["Our DFT code, r²SCAN+rVV10 single point with density of states (12 atoms, 48 k-points, 384-point k-mesh for the density of states): 98 s on 16 vCPUs (AMD EPYC)."]}}